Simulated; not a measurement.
{"formula": "CsCdVBr6", "space_group": "C2", "property": "altermagnetism and spin splitting", "method": {"name": "r²SCAN+U+rVV10 (U = 1 eV on V)", "program": "dft", "known_error": "Its classing of a given order agreed with a second analysis for all 137 antiferromagnets in our tests, so it is as sure as the calculated order and structure."}, "notes": ["These values belong to the calculated collinear order, which may well not be the real one, and another order would have others.", "The remaining notes are on the crystal's structure and ground state.", "The crystal's structure is within 0.1 Å of space group P312.", "In our tests on five chlorides and bromides, the gap in r²SCAN with a U was up to 1.5 eV too narrow.", "r²SCAN+U+rVV10 can choose the wrong magnetic order, or give one to a crystal that really has none.", "With a U, an order of the d orbitals can distort a crystal far more than it really does."], "caution": "The crystal's structure or ground state is in some doubt; see the notes after the results.", "structure": {"cell": {"a": 6.863, "b": 11.933, "c": 8.038, "beta": 90.23}, "sites": [["Cs", "2a", 0, 0, 0], ["Cd", "2b", 0, 0.3331, 0.5], ["V", "2b", 0, 0.6671, 0.5], ["Br", "4c", 0.1272, 0.5105, 0.6907], ["Br", "4c", 0.1647, 0.81, 0.6884], ["Br", "4c", 0.197, 0.1757, 0.6859]], "relaxed_in": "r²SCAN+U+rVV10 (U = 1 eV on V)", "starting_structure": "a calculated one from the Alexandria database"}, "values": {"is_altermagnet": false, "largest_spin_moment_within_a_sphere_μB": 1.85}, "ground_state": {"method": "r²SCAN+U+rVV10", "program": "dft", "energy_above_hull_meV_per_atom": 63, "magnetic_order": "antiferromagnetic"}, "notes_on_the_results": {"notes": ["In the calculated order, spins are opposed in all of the V–V pairs at 6.86 Å and in half at 6.88 Å. The real crystal's pattern can be another.", "It isn't an altermagnet, since a translation takes one spin's atoms to the other's, which makes the two spins' bands the same at every k-point. None of the orders that were searched is one.", "The remaining notes are on the crystal's structure and ground state.", "The crystal's relaxation began in space group P312 with 9 atoms in the primitive cell, and didn't keep that symmetry."]}}